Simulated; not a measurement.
{"formula": "NaLi2SbBr6", "space_group": "R3", "property": "electric field gradients and quadrupole couplings", "method": {"name": "r²SCAN+rVV10", "program": "dft", "known_error": "In our tests on 74 crystals, 83 quadrupole couplings of various elements lay typically 10% from the measured ones, and within 25% four times in five, though small ones can be far off."}, "notes": ["The gradients are for atoms at rest. Vzz is the tensor's principal value of largest size. A coupling is the size of eQVzz/h, for the isotope's tabulated quadrupole moment Q (Stone, IAEA, INDC(NDS)-0833, 2021). A site's number counts its element's sites in the structure's order.", "Spin–orbit coupling is left out, which can move the gradients at and beside Sb. In our tests it moved some heavy elements' by next to nothing, and Bi's in Bi₂Se₃ by over half.", "The remaining notes are on the crystal's structure and ground state.", "The gap of a halide in r²SCAN+rVV10 is typically 25 to 35% too narrow, by our tests.", "With spin–orbit coupling a gap in r²SCAN+rVV10 is usually too narrow, so it needn't be nearer the real one than the gap without."], "values": {"sites": {"Na": {"Vzz_1e21_V_per_m2": 0.104, "asymmetry": 0.0, "isotope": "23Na", "quadrupole_coupling_size_MHz": 0.262, "highest_NQR_line_MHz": 0.131}, "Li1": {"Vzz_1e21_V_per_m2": 0.0}, "Li2": {"Vzz_1e21_V_per_m2": 0.021, "asymmetry": 0.0, "isotope": "7Li", "quadrupole_coupling_size_MHz": 0.02, "highest_NQR_line_MHz": 0.01}, "Sb": {"Vzz_1e21_V_per_m2": -1.3, "asymmetry": 0.0, "isotope": "121Sb", "quadrupole_coupling_size_MHz": 17.1, "highest_NQR_line_MHz": 5.12}, "Br1": {"Vzz_1e21_V_per_m2": 19.8, "asymmetry": 0.46, "Vzz_axis": "towards a neighbouring Sb", "isotope": "79Br", "quadrupole_coupling_size_MHz": 148, "highest_NQR_line_MHz": 76.4}, "Br2": {"Vzz_1e21_V_per_m2": 24.6, "asymmetry": 0.34, "Vzz_axis": "towards a neighbouring Sb", "isotope": "79Br", "quadrupole_coupling_size_MHz": 184, "highest_NQR_line_MHz": 93.6}}}, "structure": {"cell": {"a": 6.999, "c": 19.071}, "sites": [["Na", "3a", 0, 0, 0], ["Li", "3a", 0, 0, 0.1895], ["Li", "3a", 0, 0, 0.7058], ["Sb", "3a", 0, 0, 0.5121], ["Br", "9b", 0.0271, 0.3424, 0.7711], ["Br", "9b", 0.0449, 0.7033, 0.2695]], "relaxed_in": "r²SCAN+rVV10", "starting_structure": "a calculated one from the Alexandria database"}, "ground_state": {"method": "r²SCAN+rVV10", "program": "dft", "energy_above_hull_meV_per_atom": 21, "magnetic_order": "none"}, "notes_on_the_results": {"notes": ["By Löwdin's projections, Br1's p orbital along the axis of Vzz holds 1.71 electrons, and the two across it 1.93 each on average; Br2's p orbital along the axis of Vzz holds 1.65 electrons, and the two across it 1.93 each on average. These counts move charge from anions to cations, so they compare only between sites with like neighbours, and to about 0.03 electron. In our tests such counts followed large changes of a gradient, but not always those of about 10%.", "At Li1, Vzz is under 0.005 in size, and is counted as zero."]}, "run_times": {"this_property": ["r²SCAN+rVV10 single point with electric field gradients (10 atoms, 162 k-points): 52 s on 4 vCPUs (Intel Xeon).", "r²SCAN+rVV10 single point (10 atoms, 162 k-points): 50 s on 4 vCPUs (Intel Xeon).", "Together these used 6.8 vCPU-minutes."]}}